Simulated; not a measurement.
{"formula": "La2S3", "space_group": "Pnma", "property": "relaxed structure and ground state", "method": {"name": "BEEF-vdW", "program": "VASP 6.6.1", "in_general": "The crystal is relaxed with density functional theory in VASP, a plane-wave PAW code, using BEEF-vdW, a nonlocal van der Waals functional that was trained on molecules, solids and surfaces, with spin. DFT starts from a learned potential's guess (PET-MAD or PET-OMat) where that lies near the starting structure, and from the starting structure too where the guess goes far. A few collinear magnetic orders are tried wherever a moment survives, and the relaxation keeps the starting symmetry unless such an order lowers it. All this is at 0 K, for perfectly ordered crystals, without zero-point energy, spin–orbit coupling or a Hubbard U. VASP gives the energies, forces and stresses, and our own optimiser moves the atoms and the cell, with the stress corrected for the finite cutoff."}, "structure": {"cell": {"a": 7.662, "b": 4.172, "c": 15.977}, "sites": [["La", "4c", 0.146, 0.25, 0.2046], ["La", "4c", 0.2648, 0.25, 0.9559], ["S", "4c", 0.0123, 0.25, 0.391], ["S", "4c", 0.1467, 0.25, 0.7802], ["S", "4c", 0.3714, 0.25, 0.5672]], "relaxed_in": "BEEF-vdW", "starting_structure": "a measured one from the Crystallography Open Database", "before_relaxation": {"space_group": "Pnma", "cell": {"a": 7.66, "b": 4.22, "c": 15.95}, "sites": [["La", "4c", 0.146, 0.25, 0.204], ["La", "4c", 0.265, 0.25, 0.955], ["S", "4c", 0.009, 0.25, 0.391], ["S", "4c", 0.144, 0.25, 0.779], ["S", "4c", 0.371, 0.25, 0.566]]}}, "values": {"volume_Å3_per_atom": 25.54, "density_g_per_cm3": 4.86, "formation_energy_eV_per_atom": -2.261, "band_gap_eV": 1.23, "least_direct_gap_eV": 1.23, "magnetic_order": "none"}, "measured": ["Measured at an unlisted temperature: a = 7.660 Å, b = 4.220 Å and c = 15.950 Å (Materials Research Bulletin 4, 227, 1969; COD 1527122). The relaxed volume is 0.9% smaller. In the measured cell, the relaxed fractional coordinates put every atom within 0.03 Å of its measured place."], "notes_on_the_results": {"notes": ["Relaxed La₂S₃: space group Pnma, 20 atoms in the primitive cell, 25.54 Å³ per atom, 4.86 g/cm³", "Neighbours: La1 has 8 S at 2.89 to 3.20 Å. La2 has 7 S at 2.89 to 3.10 Å. S1 has 5 La at 2.89 to 3.20 Å. S2 has 5 La (2 at 2.89, 1 at 2.95 and 2 at 3.07 Å). S3 has 5 La (2 at 2.93, 2 at 3.03 and 1 at 3.04 Å).", "Formation energy: −2.261 eV per atom, from double hcp La (space group P6_3/mmc) and orthorhombic S₈ (space group Fddd).", "Magnetism: no moments survive from a start with parallel spins.", "Band gap (BEEF-vdW): 1.23 eV, direct, at Γ."]}, "run_times": {"this_calculation": ["VASP, BEEF-vdW single point, 2 runs (20 atoms): 3.1 min (12 k-points, spin-polarised, light settings) and 3.4 min (40 k-points) on 32 vCPUs (AMD EPYC).", "The learned potential PET-OMat, finite-difference Hessian to precondition DFT's relaxation (20 atoms): 11 s on 4 vCPUs (AMD EPYC).", "VASP, BEEF-vdW relaxation (20 atoms, 12 k-points, 5 steps): 4.5 min on 32 vCPUs (Intel Xeon).", "VASP, BEEF-vdW single point with band energies (20 atoms, 16 k-points, bands at 59 k-points): 11 min on 32 vCPUs (AMD EPYC).", "Together these used 12 vCPU-hours."]}}